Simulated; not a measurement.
{"formula": "MnNi2", "space_group": "C2/m", "property": "relaxed structure and formation energy", "method": {"name": "r²SCAN", "program": "dft", "known_error": "On magnetic metals in our tests, it missed measured formation enthalpies by 0.08 eV per atom and volumes by 2% on average. Its competing phases and elements may have used any of our builds. Put on one zero, their energies agreed within 0.13 meV per atom in nine of ten, but about one magnetic run in fifty ended in another state."}, "notes": ["A learned potential took the relaxation's first steps, and DFT finished it. No distortion of lower symmetry was looked for, except any that an order of spins or orbitals brings, so the crystal may be unstable against one.", "The hull is built from a list of measured and predicted phases of these elements, in the same method. Most of those were relaxed by a learned potential and then loosely by DFT, which in a few left the potential's cell as it was.", "In our tests the cohesive energies of 22 transition metals missed by 0.4 eV per atom on average, and a compound carries its elements' errors in proportion.", "The states at the Fermi level are averaged over about 0.1 eV.", "A label such as Ni1 counts that element's sites, in the structure's order.", "The formation energy is relative to antiferromagnetic δ-Mn (lower in r²SCAN than its usual form) and ferromagnetic fcc Ni.", "r²SCAN can give a metal moments that are too large, or that the real one lacks, and can choose the wrong order.", "r²SCAN's large moments on Mn made several metals' volumes over 5% too large in our tests."], "caution": "Some of these results are doubtful; see the notes after them.", "values": {"formation_energy_eV_per_atom": -0.179, "energy_above_hull_meV_per_atom": 54, "cohesive_energy_eV_per_atom": 4.36, "band_gap_eV": 0.0, "states_at_fermi_level_per_eV_per_atom": 0.47, "unenhanced_sommerfeld_coefficient_mJ_per_K2_per_mol_of_atoms": 1.12, "density_g_per_cm3": 8.25, "volume_Å3_per_atom": 11.56, "magnetic_order": "ferromagnetic", "kind_of_order_is_decided_in_this_method": true, "net_moment_μB_per_formula_unit": 5.04, "dimensions_of_bonding": 3, "is_polar": false, "nearest_neighbours_Å": {"Mn–Ni": 2.47, "Ni–Ni": 2.47}, "neighbours": {"Mn": "10 Ni at 2.47 to 2.61 Å and 2 Mn at 2.72 Å [cuboctahedron]", "Ni1": "6 Mn (4 at 2.50 and 2 at 2.61 Å) and 6 Ni (2 at 2.50 and 4 at 2.61 Å) [cuboctahedron]", "Ni2": "8 Ni (2 at 2.47, 2 at 2.50 and 4 at 2.55 Å) and 4 Mn at 2.53 Å [cuboctahedron]", "Ni3": "7 Ni (1 at 2.47, 4 at 2.55 and 2 at 2.61 Å) and 5 Mn at 2.47 to 2.54 Å [cuboctahedron]"}, "lowest_mixture_of_other_formulas": [{"formula": "MnNi3", "space_group": "Pm-3m", "share_of_atoms": 0.667, "formation_energy_eV_per_atom": -0.203, "structure_is_from": "the Materials Project"}, {"formula": "MnNi", "space_group": "Pm-3m", "share_of_atoms": 0.333, "formation_energy_eV_per_atom": -0.292, "structure_is_from": "the Materials Project"}], "energy_above_that_mixture_meV_per_atom": 54}, "structure": {"cell": {"a": 7.82, "b": 3.672, "c": 5.005, "beta": 105.25}, "sites": [["Mn", "4i", 0.3445, 0, 0.1798], ["Ni", "2a", 0, 0, 0], ["Ni", "2c", 0, 0, 0.5], ["Ni", "4i", 0.3267, 0, 0.6661]], "relaxed_in": "r²SCAN", "before_relaxation": {"source": "a calculated one from the Alexandria database", "space_group": "C2/m", "cell": {"a": 7.932, "b": 3.646, "c": 5.053, "beta": 106.11}, "sites": [["Mn", "4i", 0.3443, 0, 0.1811], ["Ni", "2a", 0, 0, 0], ["Ni", "2c", 0, 0, 0.5], ["Ni", "4i", 0.3277, 0, 0.6698]]}}, "notes_on_the_results": {"notes": ["Another structure of this formula, one built by analogy with a form of MnPd₂, in space group Pnma, lies 3 meV per atom above the crystal, which counts as a tie, and has nearly the same volume."]}, "run_times": {"relaxation_and_ground_state": ["The learned potential PET-OMat, first guess at the structure, which DFT may not use (6 atoms): 11 s on 4 vCPUs (AMD EPYC).", "r²SCAN single point, 7 runs (spin-polarised): from 11 s (6 atoms, 162 k-points) to 32 s (6 atoms, 672 k-points, light settings) on 4 vCPUs (AMD EPYC), summing to 2.5 min.", "r²SCAN single point, 13 runs (spin-polarised): from 12 s (12 atoms, 324 k-points, light settings) to 31 s (24 atoms, 168 k-points, light settings) on 16 vCPUs, summing to 4.0 min.", "r²SCAN relaxation, 3 runs (spin-polarised, 6 steps): from 15 s (6 atoms, 540 k-points) to 30 s (12 atoms, 288 k-points) on 16 vCPUs (AMD EPYC), summing to 64 s.", "r²SCAN single point with band energies, 2 runs (6 atoms, 1,280 k-points, spin-polarised): 24 s (bands at 436 k-points) and 40 s (bands at 435 k-points) on 16 vCPUs.", "Together these used 1.8 vCPU-hours."]}}